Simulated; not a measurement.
{"formula": "SrWON2", "space_group": "P1", "property": "orbital make-up of the electronic states", "method": {"name": "r²SCAN, with Löwdin's projections of the states", "program": "our DFT code", "known_error": "In our tests on 61 crystals, our DFT code and VASP agreed within 0.05 eV on a centre and 1 point on a share nine times in ten, but another choice of orbitals often changes a share by 10 to 60% of itself, and typically moves a centre by 0.1 eV, or by 0.3 for an early metal's d and 0.7 for a metal's p."}, "notes": ["Our DFT code projects the states on free atoms' orbitals, made orthogonal by Löwdin's method, and our own script averages over energy, so counts and shares are approximate.", "A shell's centre is the mean energy of the middle 80% of its filled states, over all its element's atoms, and its marks are the means around their 10% and 90% points. Its count includes its share of the bonds, so a formally empty shell has one too.", "What a shell has below the lowest energy that is counted, as in the 2s bands of N, O and F, is left out, so its count can be short.", "Energies are from the valence-band top, and states are counted down to −12 eV. A shell may have gaps between its marks, so its centre is a mean and needn't be a level. Weight in a distant band can pull a mark far out, and the centre too.", "The shares of the highest filled and the lowest empty state are means over any states that are degenerate with them. Those within 0.3 eV can differ, since a flatter band nearby can outweigh that state.", "The rest of the states lies in shells that aren't named, such as most elements' outer s, or in no orbital, as between the atoms. Most metals' empty p shells aren't projected on, so their neighbours' counts and shares take in part of that weight.", "The empty d shell of Sr is projected on for the shares, and not for the counts.", "The d shell of Sr is wide enough to take in part of the neighbours' states, so its weight in the filled states can be too high.", "These states are calculated without spin–orbit coupling, which would split W 5d."], "values": {"filled_shells": {"W 5d": {"electrons_per_atom": 3.4, "centre_eV": -4.77, "lower_mark_eV": -6.4, "upper_mark_eV": -2.4}, "O 2p": {"electrons_per_atom": 5.1, "centre_eV": -3.9, "lower_mark_eV": -6.3, "upper_mark_eV": -1.8}, "N 2p": {"electrons_per_atom": 4.2, "centre_eV": -3.21, "lower_mark_eV": -5.8, "upper_mark_eV": -1.0}}, "shares_within_0.3_eV_of_the_valence_band_top_percent": {"N 2p": 88, "O 2p": 5, "Sr 4d": 4, "W 5d": 2, "the rest": 2}, "shares_within_0.3_eV_of_the_conduction_band_bottom_percent": {"W 5d": 64, "N 2p": 22, "O 2p": 6, "Sr 4d": 4, "the rest": 3}, "shares_of_the_highest_filled_state_percent": {"N 2p": 89, "O 2p": 5, "Sr 4d": 3, "W 5d": 1, "the rest": 1}, "shares_of_the_lowest_empty_state_percent": {"W 5d": 62, "N 2p": 29, "Sr 4d": 4, "O 2p": 2, "the rest": 3}}, "structure": {"cell": {"a": 5.653, "b": 8.043, "c": 16.997, "alpha": 90.16, "beta": 90.39, "gamma": 89.94}, "sites": [["Sr", "1a", 0, 0, 0], ["Sr", "1a", -0.0006, 0.5005, 0.998], ["Sr", "1a", 0.0011, 0.9969, 0.6642], ["Sr", "1a", 0.472, 0.4993, 0.1652], ["Sr", "1a", 0.4786, 0.0044, 0.1673], ["Sr", "1a", 0.4926, 0.9925, 0.503], ["Sr", "1a", 0.4946, 0.4958, 0.5061], ["Sr", "1a", 0.5032, 0.0042, 0.8365], ["Sr", "1a", 0.5094, 0.496, 0.8329], ["Sr", "1a", 0.9833, 0.4971, 0.3327], ["Sr", "1a", 0.9868, 0.0009, 0.33], ["Sr", "1a", 0.999, 0.4942, 0.6666], ["W", "1a", 0.0044, 0.7521, 0.4947], ["W", "1a", 0.0121, 0.7604, 0.8378], ["W", "1a", 0.023, 0.2443, 0.8325], ["W", "1a", 0.481, 0.7579, 0.3272], ["W", "1a", 0.4842, 0.2574, 0.3367], ["W", "1a", 0.484, 0.7565, 0.674], ["W", "1a", 0.5055, 0.2601, 0.9941], ["W", "1a", 0.5161, 0.758, 0.9988], ["W", "1a", 0.5246, 0.2437, 0.6667], ["W", "1a", 0.9646, 0.7602, 0.1676], ["W", "1a", 0.9924, 0.2412, 0.4936], ["W", "1a", 0.983, 0.2461, 0.1566], ["O", "1a", -0.0017, 0.4758, 0.1867], ["O", "1a", 0.0105, 0.4778, 0.5175], ["O", "1a", 0.2293, 0.7445, 0.588], ["O", "1a", 0.227, 0.7159, 0.0906], ["O", "1a", 0.2405, 0.2041, 0.584], ["O", "1a", 0.2445, 0.212, 0.2553], ["O", "1a", 0.4582, 0.4781, 0.6585], ["O", "1a", 0.7226, 0.7258, 0.5869], ["O", "1a", 0.7355, 0.2181, 0.2583], ["O", "1a", 0.7443, 0.699, 0.4262], ["O", "1a", 0.7396, 0.7072, 0.7462], ["O", "1a", 0.9752, 0.4838, 0.8399], ["N", "1a", 0.2225, 0.2411, 0.7496], ["N", "1a", 0.2224, 0.7468, 0.9185], ["N", "1a", 0.2215, 0.2466, 0.0873], ["N", "1a", 0.2325, 0.2258, 0.9169], ["N", "1a", 0.2366, 0.7245, 0.4227], ["N", "1a", 0.2472, 0.2407, 0.4208], ["N", "1a", 0.2461, 0.7246, 0.7511], ["N", "1a", 0.2493, 0.7502, 0.2529], ["N", "1a", 0.4756, 0.4852, 0.9962], ["N", "1a", 0.4838, 0.4801, 0.3322], ["N", "1a", 0.4819, 0.9821, 0.0112], ["N", "1a", 0.4991, 0.9802, 0.6749], ["N", "1a", 0.5051, 0.9795, 0.3488], ["N", "1a", 0.7209, 0.2499, 0.7519], ["N", "1a", 0.7242, 0.745, 0.9156], ["N", "1a", 0.726, 0.2516, 0.0911], ["N", "1a", 0.7362, 0.228, 0.9211], ["N", "1a", 0.7366, 0.7163, 0.0863], ["N", "1a", 0.741, 0.2319, 0.5863], ["N", "1a", 0.755, 0.2521, 0.4198], ["N", "1a", 0.7522, 0.7386, 0.255], ["N", "1a", 0.9743, 0.9787, 0.4971], ["N", "1a", 0.9772, 0.9843, 0.8251], ["N", "1a", 0.9776, 0.986, 0.1638]], "relaxed_in": "r²SCAN", "starting_structure": "a calculated one from the Open Quantum Materials Database"}, "ground_state": {"method": "r²SCAN", "program": "our DFT code", "energy_above_hull_meV_per_atom": 13, "magnetic_order": "none"}, "notes_on_the_results": {"notes": ["The remaining notes are on the crystal's structure and ground state.", "The crystal lies 13 meV per atom above another structure of this formula, one from OQMD in space group P1 too but with its atoms arranged differently.", "At its size, the gap in r²SCAN is typically 20 to 40% too narrow, by our tests, and can be under half the real one."]}, "run_times": {"this_property": ["Our DFT code, r²SCAN single point with density of states, 2 runs (60 atoms, 60 k-points, 280-point k-mesh for the density of states): 16 to 49 min each on 16 vCPUs.", "Of these, the runs added for the analysis of the shells (methods run: r²SCAN) used 13 vCPU-hours.", "Of these, the runs added for the analysis of the band edges (methods run: r²SCAN) used 4.3 vCPU-hours.", "A calculation may also rest on runs that weren't added for it."]}}